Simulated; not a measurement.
{"step": "cyclo[C(CH2CH3)CH(O)CHCHCHCH]* + O* → cyclo[C(CH2CH2)CH(O)CHCHCHCH]* + OH*", "face": "Ru(10-11)", "about": "Part of a network of reactions for the thermal atomic layer deposition of Ru on itself. The slab was cut from the crystal at rev-vdW-DF2's lattice (a = 2.711, c = 4.276 Å), and is 6.5 Å thick, with its lowest 50% of atoms held. In rev-vdW-DF2 its surface energy is 10% above that of the lowest face that was tried, (0001). In rev-vdW-DF2's tests of this slab with Cl, CO and an adatom, a finer k-mesh than the energies' moved an energy of adsorption by up to 0.02 eV (1.0%), a wider cell (where the site was the same) by 0.008 eV (0.4%), and more held layers by 0.09 eV (4.8%), where the percentages are of those energies' mean size.", "method": "Plane-wave PAW DFT in our DFT code. rev-vdW-DF2 made the structures and vibrations, from starts that learned potentials proposed, and r²SCAN+rVV10, optB88-vdW and RPBE are single points on those structures. optB88-vdW is close kin to rev-vdW-DF2, so their agreement shows little, and RPBE has no dispersion, so it binds large fragments too weakly. A star marks what is adsorbed. Each fragment is alone in its cell on a clean face, where a film that grows is crowded and rough. Energies are electronic, with no zero-point energy unless they say so. The slab is Ru96, with its lowest 48 atoms held, in a cell of 1.59 nm² by 22.5 Å, with a dipole correction. Its k-mesh is 2×2 shifted for structures and 2×2 shifted for energies, which are extrapolated from a Gaussian smearing of 0.2 eV. Each energy had a search for lower electronic states. rev-vdW-DF2's also tested for a magnet, and the other methods have spin only where it found one. Wavenumbers are with the slab held still, so by the reduced mass the stretch of a bond to one of its atoms is too low, by up to about half where that atom is much the lighter. Reactants and products are each at their lowest found, and apart, from runs that aren't among those timed here. Atoms count as bonded within 1.22 times the sum of their covalent radii plus 0.1 Å, and hollows of different stacking aren't told apart.", "search": "The learned potential PET-MAD began 18 scans and 40 guesses with the bonds half made, and refined the lowest, which it also tried at 24 other places. Another learned potential climbed from 32 copies of the lowest tops. DFT tried 1 of the lowest paths, and a lower one may exist. Moves between sites and conformers are taken to be faster than the step. One calculator jumped between all these structures, which is the likely cause of any warning on its trajectory's energy.", "known_errors": ["Against 15 barriers of small molecules on Ru, Rh, Ir and NiAl, derived from measurements (three are those of functionals that match molecular beams, one of them RPBE), the mean absolute error was 0.41 eV (46% of the mean size) in rev-vdW-DF2, 0.50 (55%) in r²SCAN+rVV10, 0.35 (39%) in optB88-vdW and 0.16 (18%) in RPBE. On average rev-vdW-DF2 put the 7 from the gas 0.56 eV (77%) too low, the 5 splittings on the surface 0.29 eV (31%) too low and the 3 recombinations 0.28 eV (22%) too high. In rev-vdW-DF2, 29 differences between them of over 0.2 eV (0.87 on average) were 58% off, and 86% had the right sign. So rev-vdW-DF2 missed our pass mark (0.2 eV and 25%, with differences under 50% off and 85% right in sign). RPBE met it. Trends between faces are barely tested. No measured case had a halogen, a precursor or a large ligand, or was on Mo or a silicide.", "A random 162 steps were searched again on PET-MAD alone, about three times as hard and from another seed. In rev-vdW-DF2 its top was over 0.1 eV lower (about 14% of a typical barrier) in 24, and that much higher in 11. Only 10 of the lower ones were converged saddles that lead to the products, and those were at most 0.5 eV lower.", "As a test of the program alone, VASP made r²SCAN+rVV10 single points on the same structures for 1099 steps of smaller fragments without spin. Its barriers differed from our DFT code's by a mean 0.004 eV (0.6% of their mean size), and by at most 0.03."], "outcome": "The top is a saddle that was converged on DFT's forces, with a negative curvature along its mode. DFT relaxations from its two sides gave the structures before and after it. Those could stop at 0.05 eV/Å, so either may be a shelf and no true minimum.", "top_above_the_reactants_eV": {"rev-vdW-DF2": 1.38, "r²SCAN+rVV10": 1.39, "optB88-vdW": 1.48, "RPBE": 1.77, "range": "0.39 eV, 26% of their mean size (0.10 eV without RPBE)"}, "reaction_energy_eV": {"rev-vdW-DF2": 0.23, "r²SCAN+rVV10": 0.12, "optB88-vdW": 0.33, "RPBE": 0.64, "range": "0.52 eV, 158% of their mean size (0.21 eV without RPBE)", "signs": "agree"}, "rates": {"about": "By transition-state theory, at kT/h over the highest in free energy of the top and the two sides, with no tunnelling, diffusion or count of equivalent paths. Where two fragments meet, a constant is per site, and is to be multiplied by both coverages. The adsorbate's atoms vibrate harmonically on a rigid slab, with imaginary modes and those under 50 cm⁻¹ raised to that, which understates the entropy of what is loosely bound.", "°C": [200, 300, 400], "forward": {"rev-vdW-DF2_zero_point_change_to_the_top_eV": -0.18, "rev-vdW-DF2_prefactor_over_the_top_at_300_°C_per_s": "6.8e+11", "log10_rate_constant_per_s": {"rev-vdW-DF2": [-1.0, 1.2, 2.8], "r²SCAN+rVV10": [-1.1, 1.2, 2.8], "optB88-vdW": [-2.1, 0.4, 2.1], "RPBE": [-5.2, -2.2, -0.1], "range": [4.2, 3.4, 2.9], "range_without_RPBE": [1.1, 0.8, 0.7]}}, "backward": {"rev-vdW-DF2_zero_point_change_to_the_top_eV": -0.11, "rev-vdW-DF2_prefactor_over_the_top_at_300_°C_per_s": "6.1e+12", "log10_rate_constant_per_s": {"rev-vdW-DF2": [1.6, 3.6, 5.0], "r²SCAN+rVV10": [0.4, 2.6, 4.1], "optB88-vdW": [1.7, 3.7, 5.0], "RPBE": [1.9, 3.8, 5.2], "range": [1.5, 1.2, 1.1], "range_without_RPBE": [1.3, 1.1, 0.9]}}}, "in_rev-vdW-DF2": {"apart": {"cyclo[C(CH2CH3)CH(O)CHCHCHCH]*": "C to 1 Ru (×5); O to 2 Ru", "O*": "O to 3 Ru", "cyclo[C(CH2CH2)CH(O)CHCHCHCH]*": "C to 2 Ru (×2); H to 1 Ru; C to 1 Ru (×4); O to 2 Ru", "OH*": "O to 3 Ru"}, "along_the_path": {"before": {"eV_against_the_top_on_the_structures_mesh": -1.32, "parting_C1–H2_Å": 1.12, "forming_H2–O20_Å": 3.23, "bonded": "C to 1 Ru (×5); O to 2 Ru; O to 3 Ru"}, "top": {"eV_against_the_top_on_the_structures_mesh": 0.0, "parting_C1–H2_Å": 1.48, "forming_H2–O20_Å": 1.31, "bonded": "C to 1 Ru (×6); O to 2 Ru (×2)"}, "after": {"eV_against_the_top_on_the_structures_mesh": -0.82, "parting_C1–H2_Å": 2.77, "forming_H2–O20_Å": 0.98, "bonded": "C to 2 Ru; C to 1 Ru (×5); O to 2 Ru (×2)"}}, "at_the_top": {"bonds_to_the_slab_Å": {"C1–Ru(s)": [2.31], "C8–Ru(s)": [2.14], "C9–Ru(s)": [2.47], "C11–Ru(s)": [2.12], "C13–Ru(s)": [2.5], "C15–Ru(s)": [2.15], "O19–Ru(s)": [2.06, 2.14], "O20–Ru(s)": [1.98, 1.99]}, "own_bonds_Å": {"C1–C5": 1.53, "C5–C8": 1.53, "C8–C9": 1.46, "C9–C11": 1.44, "C11–C13": 1.44, "C13–C15": 1.44, "C8–C17": 1.53, "C15–C17": 1.51, "C17–O19": 1.46}, "bader_charge_e": -1.69, "bader_charges_e": {"C1": -0.28, "C5": 0.05, "C8": -0.11, "C9": -0.14, "C11": -0.12, "C13": -0.12, "C15": -0.13, "C17": 0.45, "O19": -0.95, "O20": -0.92}, "work_function_eV": {"clean": 5.2, "with_it": 4.54}, "d_band_centre_of_the_bonded_atoms_when_clean_eV": -1.37, "largest_move_of_a_slab_atom_Å": 0.1, "wavenumbers_cm-1": "1532i 89 107 153 210 253 261 273 297 336 343 378 402 420 435 449 492 513 538 561 570 622 731 741 770 815 847 860 876 899 920 937 969 981 1038 1054 1077 1091 1112 1185 1201 1234 1246 1254 1293 1313 1340 1379 1381 1407 1438 2818 2833 2890 2904 2908 2918 2932 3016 3071", "structure_Å": "C1 0.00 0.00 2.12; H2 -1.30 -0.06 1.42; H3 -0.70 -0.44 2.85; H4 0.85 -0.70 2.16; C5 0.37 1.42 2.57; H6 -0.51 2.08 2.42; H7 0.56 1.41 3.66; C8 1.58 2.06 1.89; C9 2.80 1.25 1.95; H10 2.68 0.19 2.27; C11 4.12 1.79 2.13; H12 4.89 1.20 2.62; C13 4.28 3.22 1.98; H14 5.24 3.66 2.28; C15 3.13 4.09 1.91; H16 3.29 5.10 2.29; C17 1.76 3.54 2.24; H18 1.55 3.69 3.33; O19 0.76 4.39 1.58; O20 -2.57 0.25 1.35; Ru(s) -0.05 -0.15 -0.19; Ru(s) 1.67 1.93 -0.24; Ru(s) 4.34 1.50 0.04; Ru(s) 3.44 4.06 -0.22; Ru(s) 1.41 5.75 0.08; Ru(s) -0.38 3.62 0.05; Ru(s) -2.07 1.65 0.03; Ru(s) -3.84 -0.59 0.08"}}, "notes": ["Whatever has over nine atoms other than H is in a wider cell than the rest. Each energy is taken against its own cell's clean slab."], "run_times": ["a search for a fragment's poses with the learned potential PET-MAD (115 atoms): 613 s on 16 vCPUs (AMD EPYC).", "a search for a step's saddles with the learned potential PET-MAD (116 atoms): 1,968 s on 16 vCPUs (Intel Xeon).", "rev-vdW-DF2 search for a saddle and its ends in our DFT code, with the learned potential PET-MAD choosing the steps (116 atoms): 1,261 s on 16 vCPUs (AMD EPYC).", "rev-vdW-DF2 relaxation of a slab in our DFT code (96 atoms): 107 s on 16 vCPUs (Intel Xeon).", "rev-vdW-DF2 single point on a slab in our DFT code, with a search for lower electronic states, 3 runs (96 to 116 atoms): 80 to 923 s each on 16 vCPUs (AMD EPYC, Intel Xeon).", "r²SCAN+rVV10 single point on a slab in our DFT code, with a search for lower electronic states, 2 runs (96 to 116 atoms): 258 to 357 s each on 16 vCPUs (AMD EPYC, Intel Xeon).", "optB88-vdW single point on a slab in our DFT code, with a search for lower electronic states, 2 runs (96 to 116 atoms): 49 to 341 s each on 16 vCPUs (AMD EPYC, Intel Xeon).", "RPBE single point on a slab in our DFT code, with a search for lower electronic states, 2 runs (96 to 116 atoms): 48 to 49 s each on 16 vCPUs (AMD EPYC).", "searches for saddles and their ends with a learned potential, and not DFT (116 atoms): 16 s on one shared H100.", "rev-vdW-DF2 force constants of an adsorbate by finite differences in our DFT code, 4 runs (116 atoms): 937 to 2,748 s each on 16 vCPUs (AMD EPYC, Intel Xeon)."]}